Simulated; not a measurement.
{"formula": "LiNpVO6", "space_group": "P-1", "property": "magnetic ground state among collinear orders", "method": {"name": "r²SCAN+U (U = 1 eV on Np and 1 eV on V)", "program": "dft", "known_error": "Our tests don't give its error for the magnetic order of a compound of Np or Pu, and it can choose the wrong order, or give one to a crystal that really has none."}, "notes": ["The moments are spins alone, and a site's is that within a sphere whose radius is about 0.4 of its atom's shortest bond.", "A label such as Np1 counts that element's sites, in the structure's order.", "The values with spin–orbit coupling rest on a further run, with no atom moved and the spins started along c. All the others leave it out. A small change in an actinide's spin doesn't show that the coupling matters little.", "The moments on neptunium are the spins alone, without the orbital moment, which opposes the spin and is usually as large or larger. The real moments on neptunium, and their order, may be quite different, or they may vanish.", "With spin–orbit coupling a gap in r²SCAN+U is usually too narrow, so it needn't be nearer the real one than the gap without."], "caution": "Some of these results are doubtful; see the notes after them.", "structure": {"cell": {"a": 5.067, "b": 5.342, "c": 10.015, "alpha": 89.05, "beta": 83.16, "gamma": 75.21}, "sites": [["Li", "2i", 0.0443, 0.56, 0.2267], ["Np", "1a", 0, 0, 0], ["Np", "1h", 0.5, 0.5, 0.5], ["V", "2i", 0.4114, 0.9829, 0.2565], ["O", "2i", 0.1762, 0.1786, 0.1636], ["O", "2i", 0.1848, 0.5089, 0.6008], ["O", "2i", 0.2373, 0.7018, 0.0279], ["O", "2i", 0.2901, 0.7329, 0.3286], ["O", "2i", 0.2733, 0.1382, 0.8371], ["O", "2i", 0.4611, 0.1641, 0.3818]], "relaxed_in": "r²SCAN+U (U = 1 eV on Np and 1 eV on V)", "starting_structure": "a guess, made by putting other elements into another crystal's structure, and relaxing or resizing it with learned potentials"}, "values": {"magnetic_order": "ferromagnetic", "kind_of_order_is_decided_in_this_method": false, "net_moment_μB_per_formula_unit": 1.0, "magnetisation_T": 0.09, "site_moments_μB": {"Np1": 0.8, "Np2": 0.81, "O2": -0.04, "O3": -0.04}, "with_spin_orbit": {"sizes_of_spin_moments_μB": {"Np": 0.74}, "net_spin_moment_μB_per_formula_unit": 0.93}, "without_it_on_the_same_k_points": {"sizes_of_spin_moments_μB": {"Np": 0.8}, "net_spin_moment_μB_per_formula_unit": 1.0}, "list_of_orders": [{"order": "spins opposed in all of the Np1–Np1 pairs at 5.07 Å, all at 5.34 Å and none of the Np1–Np2 pairs at 5.71 Å", "energy_meV_per_magnetic_atom": -0.1}, {"order": "spins opposed in none of the Np1–Np1 pairs at 5.07 Å, all at 5.34 Å and all of the Np1–Np2 pairs at 5.71 Å", "energy_meV_per_magnetic_atom": -0.1}, {"order": "spins opposed in all of the Np1–Np1 pairs at 5.07 Å, none at 5.34 Å and none of the Np1–Np2 pairs at 5.71 Å", "energy_meV_per_magnetic_atom": -0.1}, {"order": "parallel spins", "energy_meV_per_magnetic_atom": 0}]}, "ground_state": {"method": "r²SCAN+U", "program": "dft", "energy_above_hull_meV_per_atom": 0}, "notes_on_the_results": {"notes": ["By their coarse meshes of k-points, the list's energies can be several meV off.", "The lowest orders that were compared lie within 1 meV per magnetic atom of each other, so in this method the crystal would order only below about 10 K, if at all, unless other pairs of spins couple more strongly.", "The magnetic order is undecided, since the lowest states are too close to rank with confidence. One of them has opposed spins and no net moment, and the values are for another.", "No state is clearly lower than this one, of those found from 13 collinear starts. The list's distances and energies, per Np, are from rougher runs with fewer k-points, on the structure relaxed from parallel spins. With the full k-points, and relaxed only where that promised a gain, the best other state lies 0.1 meV per Np lower. That is so slight that parallel spins are shown by convention. The gap depends on the order: in r²SCAN+U and on the same k-points, another state, with opposed spins and no net moment, has a gap that is 0.09 eV wider. The list leaves out further states, from −0.1 up.", "The electrons with a U may settle in several states, and this is the lowest that a search found in this cell."]}}